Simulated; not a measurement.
{"formula": "(C4H4N2)(C2I2F4)", "space_group": "P-1", "property": "Bader charges", "method": {"name": "r²SCAN+rVV10, with Bader's analysis of the density", "program": "our DFT code", "known_error": "In our tests on over 100 crystals, our DFT code's and VASP's mean charges of an element differed by 0.01 e in the median, and by about 0.3 e at most, in perchlorates, where our DFT code's match a calculation with all the electrons."}, "notes": ["Sites are numbered by element in the order of the structure's list, and are given only where an element's atoms differ by 0.05 e or more.", "A Bader charge is not an oxidation state: in a salt it's usually smaller, and in an alloy it also counts how the atoms share the space.", "Our own script averages the atoms' charges, and gives any maximum of the density on a bond between two like atoms of a non-metal or metalloid to those atoms.", "The values leave out spin–orbit coupling.", "The remaining notes are on the crystal's structure and ground state.", "In a crystal of molecules, the gap in r²SCAN+rVV10 was typically 35 to 45% narrower than by G₀W₀ in our tests."], "values": {"mean_charges_e": {"C": 0.76, "H": 0.09, "N": -1.28, "I": 0.2, "F": -0.69}, "charges_of_unlike_sites_e": {"C1": 1.13, "C2": 0.57, "C3": 0.58}, "mean_basin_volumes_Å3": {"C": 8.2, "H": 6.4, "N": 15.2, "I": 44.4, "F": 14.9}}, "structure": {"cell": {"a": 6.19, "b": 6.251, "c": 7.39, "alpha": 106.9, "beta": 109.63, "gamma": 93.26}, "sites": [["C", "2i", 0.0092, 0.3819, 0.0105], ["C", "2i", 0.3628, 0.0764, 0.601], ["C", "2i", 0.4315, 0.1963, 0.4924], ["H", "2i", 0.2508, 0.1399, 0.6829], ["H", "2i", 0.3723, 0.355, 0.4863], ["N", "2i", 0.431, 0.8797, 0.6084], ["I", "2i", 0.2016, 0.7057, 0.8282], ["F", "2i", 0.0598, 0.7732, 0.1774], ["F", "2i", 0.2339, 0.3751, 0.1101]], "relaxed_in": "r²SCAN+rVV10", "starting_structure": "a measured one from the Crystallography Open Database"}, "ground_state": {"method": "r²SCAN+rVV10", "program": "our DFT code", "energy_above_hull_meV_per_atom": 342, "magnetic_order": "none"}, "notes_on_the_results": {"notes": ["The remaining notes are on the crystal's structure and ground state.", "Its volume ends 7% smaller than in the measured structure from which it began. The calculation leaves out thermal and zero-point expansion."]}, "run_times": {"this_property": ["Our DFT code, r²SCAN+rVV10 single point with Bader charges (18 atoms, 180 k-points): 20 s on 16 vCPUs (AMD EPYC)."]}}